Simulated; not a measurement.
{"formula": "NaLi2VF6", "space_group": "R3", "property": "refractive index and optical absorption", "method": {"name": "r²SCAN+U by independent particles, moved to HSE06's gap, without excitons, local fields, phonons or spin–orbit coupling", "program": "dft", "known_error": "We have no test on magnets, and in our tests on 54 other crystals with direct gaps over 1.2 eV, it missed the refractive index measured below the gap by 3% on average."}, "notes": ["In a magnet one shift for all transitions is crude, and those within an ion's own shell, which colour many such crystals, are missing.", "The onsets share the error of HSE06's gap. In our tests on 44 magnetic insulators of 3d metals, HSE06 missed the measured gap, mostly an edge of absorption, by 0.7 eV on average, and was usually too wide.", "Coordinates of k are in the reciprocal axes of the conventional cell.", "The remaining notes are on the crystal's structure and ground state.", "In our tests on five chlorides and bromides, the gap in r²SCAN with a U was up to 1.5 eV too narrow. We have tested no fluoride, whose gap may be several eV too narrow.", "r²SCAN+U can choose the wrong magnetic order, or give one to a crystal that really has none."], "caution": "Some of these results are doubtful; see the notes after them.", "values": {"refractive_index_at_long_wavelengths": 1.44, "electronic_permittivity": 2.07, "refractive_index_at_589_nm": 1.45, "refractive_index_at_589_nm_by_polarisation": {"across c": 1.45, "along c": 1.44}, "birefringence_at_long_wavelengths": 0.007, "birefringence_at_589_nm": 0.008, "abbe_number": 78, "onset_of_direct_absorption_at_1_per_μm_eV": 7.24, "onset_above_band_gap_eV": 3.49, "onset_of_direct_absorption_at_10_per_μm_eV": 7.55, "direct_absorption_at_589_nm_per_μm": 0, "efficiency_of_an_ideal_solar_cell_0.5_μm_thick_by_direct_absorption_percent": 0.1}, "structure": {"cell": {"a": 5.168, "c": 14.201}, "sites": [["Na", "3a", 0, 0, 0], ["Li", "3a", 0, 0, 0.2083], ["Li", "3a", 0, 0, 0.7177], ["V", "3a", 0, 0, 0.5094], ["F", "9b", 0.0084, 0.3399, 0.107], ["F", "9b", 0.0579, 0.6975, 0.2627]], "relaxed_in": "r²SCAN+U (U = 1 eV on V)", "starting_structure": "a calculated one from the Alexandria database"}, "ground_state": {"method": "r²SCAN+U", "program": "dft", "energy_above_hull_meV_per_atom": 24, "magnetic_order": "ferromagnetic", "kind_of_order_is_decided_in_this_method": false}, "notes_on_the_results": {"notes": ["Every transition is moved up by 1.82 eV, which makes the least direct gap 3.76 eV, as in HSE06. That is also its band gap, to within 0.02 eV.", "The transition across r²SCAN+U's least direct gap, at the zone-boundary point k = (0.5, 0, 0.5), is forbidden or nearly so: its Kane energy 2|p|²/m is under 0.01 eV. No transition at that point up to 3.0 eV higher has a mean Kane energy of 1 eV.", "Direct absorption that is under 1 per μm, but can still matter in a thick piece, begins at the least direct gap of 3.76 eV.", "Some polarisation reaches 1 per μm at 6.06 eV, but from 6.20 to 7.23 eV none does, and only at 7.27 eV do they all. By axis, it is first reached at 7.27 eV across c and 6.06 eV along c. In between, the strongest absorption falls back to 0.00 per μm, at 6.37 eV.", "Up to 11 eV, the mean ε₂, smoothed by 0.1 eV, has peaks of 0.56 at 7.7 eV, 0.51 at 8.9 eV and 2.2 at 10.4 eV.", "A weaker band lies below the main absorption, and the onset at 1 per μm may be either's.", "The remaining notes are on the crystal's structure and ground state.", "The magnetic order is undecided, since the lowest states are too close to rank with confidence."]}, "run_times": {"this_property": ["HSE06 single point with band energies (10 atoms, 4×4×4 k-mesh, bands at 1 k-point, spin-polarised): 10 s on 16 vCPUs (AMD EPYC).", "r²SCAN+U single point with independent-particle optics (10 atoms, 8×8×8 k-mesh, 68 bands, k·p interpolation between the k-points, spin-polarised): 61 s on 16 vCPUs (Intel Xeon).", "r²SCAN+U single point with independent-particle optics (10 atoms, 8×8×8 k-mesh, 1 k-point for the optics, 20 empty bands, spin-polarised): 30 s on 16 vCPUs (Intel Xeon).", "Together these used 27 vCPU-minutes."]}}